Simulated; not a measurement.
{"formula": "CaPb2O2Br2", "space_group": "C2/m", "property": "relaxed structure and formation energy", "method": {"name": "r²SCAN+rVV10", "program": "dft", "known_error": "On layered crystals in our tests, it missed measured formation enthalpies by 0.08 eV per atom and volumes by 1.9% on average. Its competing phases and elements may have used any of our builds. Put on one zero, their energies agreed within 0.13 meV per atom in nine of ten, but about one magnetic run in fifty ended in another state."}, "notes": ["A learned potential took the relaxation's first steps, and DFT finished it. No distortion of lower symmetry was looked for, except any that an order of spins or orbitals brings, so the crystal may be unstable against one.", "The values with spin–orbit coupling rest on a further run, with no atom moved. All the others leave it out. In our tests on four compounds of Pb, formation energies lay 0.12 eV per atom below measured enthalpies on average without the coupling, and 0.03 below with it.", "The hull is built from a list of measured and predicted phases of these elements, in the same method. Most of those were relaxed by a learned potential and then loosely by DFT, which in a few left the potential's cell as it was.", "Without spin–orbit coupling, which lowers free atoms of Tl, Pb, Bi and Po, the cohesive energy is too high.", "The formation energy is relative to fcc Ca, fcc Pb, O₂ molecules and solid Br₂.", "Our list of phases has no other structure of this formula, so none was compared.", "The gap in r²SCAN+rVV10 is typically 20 to 30% too narrow, by our tests.", "With spin–orbit coupling a gap in r²SCAN+rVV10 is usually too narrow, so it needn't be nearer the real one than the gap without."], "structure": {"cell": {"a": 12.817, "b": 3.897, "c": 8.104, "beta": 124.68}, "sites": [["Ca", "2a", 0, 0, 0], ["Pb", "4i", 0.1845, 0, 0.7748], ["O", "4i", 0.1964, 0, 0.066], ["Br", "4i", 0.4251, 0, 0.6885]], "relaxed_in": "r²SCAN+rVV10", "before_relaxation": {"source": "a calculated one, made by putting other elements into a structure from the Materials Project or the Crystallography Open Database and relaxing it with the learned potential PET-OMat", "space_group": "C2/m", "cell": {"a": 13.069, "b": 3.979, "c": 8.255, "beta": 123.18}, "sites": [["Ca", "2a", 0, 0, 0], ["Pb", "4i", 0.1912, 0, 0.783], ["O", "4i", 0.194, 0, 0.0643], ["Br", "4i", 0.4327, 0, 0.697]]}}, "values": {"formation_energy_eV_per_atom": -1.805, "energy_above_hull_meV_per_atom": 0, "cohesive_energy_eV_per_atom": 4.25, "band_gap_eV": 2.8, "gap_is_direct": false, "least_direct_gap_eV": 2.86, "density_g_per_cm3": 6.45, "volume_Å3_per_atom": 23.77, "magnetic_order": "none", "formation_energy_with_spin_orbit_eV_per_atom": -1.73, "band_gap_with_spin_orbit_eV": 2.65, "least_direct_gap_with_spin_orbit_eV": 2.72, "dimensions_of_bonding": 2, "is_polar": false, "nearest_neighbours_Å": {"Ca–O": 2.26, "Pb–O": 2.28, "Ca–Br": 2.89}, "neighbours": {"Ca": "2 O at 2.26 Å (180° apart) and 4 Br at 2.89 Å [CaO₂Br₄ octahedron, angles 85 to 95°]", "Pb": "3 O (1 at 2.28 and 2 at 2.36 Å) and 3 Br (1 at 3.53 and 2 at 3.56 Å) [2 more Br at 3.72 Å]", "O": "1 Ca at 2.26 Å and 3 Pb (1 at 2.28 and 2 at 2.36 Å)", "Br": "2 Ca at 2.89 Å (85° apart) and 3 Pb (1 at 3.53 and 2 at 3.56 Å)"}, "shortest_distances_of_other_pairs_Å": {"Pb–Pb": 3.6, "Ca–Pb": 3.72, "Ca–Ca": 3.9}, "lowest_mixture_of_other_formulas": [{"formula": "Pb9O4Br10", "space_group": "P4/n", "share_of_atoms": 0.548, "formation_energy_eV_per_atom": -1.188, "structure_is_from": "the Materials Project"}, {"formula": "CaO", "space_group": "Fm-3m", "share_of_atoms": 0.286, "formation_energy_eV_per_atom": -3.28, "structure_is_from": "the Materials Project"}, {"formula": "Pb3O2Br2", "space_group": "Pnma", "share_of_atoms": 0.167, "formation_energy_eV_per_atom": -1.26, "structure_is_from": "the Materials Project"}], "energy_above_that_mixture_meV_per_atom": -8}, "notes_on_the_results": {"notes": ["Through its 2 O and 4 Br, Ca shares faces with 2 Pb, edges with 2 Ca and 4 Pb, and corners with 4 Pb. Through its 3 O and 3 Br, Pb shares a face with 1 Ca, edges with 2 Ca and 4 Pb, and corners with 2 Ca and 4 Pb (Pb–Br–Pb 142°).", "The strongest bonds, judged by their lengths, form layers, and the shortest contact between those is Pb–Br at 3.72 Å.", "No moments survive from a start with parallel spins.", "The band gap is indirect, from the zone-boundary point k = (0, 0, 0.5) to a point near k = (0.99, 0, −0.29). The least direct gap lies at a point near k = (0.99, 0, −0.29). Here k is in the reciprocal axes of the conventional cell."]}, "run_times": {"relaxation_and_ground_state": ["r²SCAN+rVV10 single point, 2 runs (7 atoms): 8 s (45 k-points) and 15 s (54 k-points, spin-polarised) on 4 vCPUs (Intel Xeon).", "r²SCAN+rVV10 relaxation, 2 runs (7 atoms): 11 s (60 k-points, 2 steps) and 22 s (54 k-points, 8 steps) on 4 vCPUs (Intel Xeon).", "r²SCAN+rVV10 relaxation (7 atoms, 240 k-points, 3 steps): 11 s on 16 vCPUs (Intel Xeon).", "r²SCAN+rVV10 single point with band energies (7 atoms, 60 k-points, bands at 140 k-points): 5 s on 16 vCPUs (AMD EPYC).", "r²SCAN+rVV10 single point with band energies, 2 runs (7 atoms, 60 k-points): 12 s (bands at 20 k-points) and 15 s (bands at 35 k-points) on 4 vCPUs (Intel Xeon).", "r²SCAN+rVV10+SOC single point with band energies, 2 runs (7 atoms, 45 k-points): 14 s (with a search for the band edges over many further k-points) and 15 s (bands at 11 k-points) on 16 vCPUs (Intel Xeon).", "Together these used 18 vCPU-minutes."]}}